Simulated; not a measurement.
{"formula": "Ag3VSe3S", "space_group": "R3m", "property": "electronic permittivity and Born charges", "method": {"name": "HSE06 perturbation theory, with the ions held, on the structure from r²SCAN+rVV10", "program": "dft", "known_error": "In our tests of HSE06 on 19 crystals without moments, the electronic permittivity was typically 2% from the measured one, and at worst 35% too low."}, "notes": ["The indices and the reflectance, at normal incidence, hold well below the gap and above the vibrations, and the polarisability is by Clausius and Mossotti's relation. A single permittivity is a mean over directions, and the single index and the reflectance follow from the mean electronic permittivity. The principal indices are listed lowest first, and the birefringence is their spread.", "Tensors have x along a and y in the plane of a and b, and a Born tensor is that of the atom at its site's listed position, with a row for each direction of the field.", "The structure's stability wasn't tested in HSE06.", "The remaining notes are on the crystal's structure and ground state.", "r²SCAN+rVV10 puts Cu's and Ag's filled d levels too high, so such a compound's gap is typically 0.6 to 1.1 eV too narrow, and can close."], "caution": "Some of these results are doubtful; see the notes after them.", "structure": {"cell": {"a": 8.378, "c": 10.852}, "sites": [["Ag", "9b", 0.1674, 0.8326, 0], ["V", "3a", 0, 0, 0.1655], ["Se", "9b", 0.1562, 0.8438, 0.2374], ["S", "3a", 0, 0, 0.9614]], "relaxed_in": "r²SCAN+rVV10", "starting_structure": "a calculated one from the Open Quantum Materials Database"}, "values": {"electronic_permittivity": 5.38, "refractive_index": 2.32, "principal_refractive_indices": [2.308, 2.308, 2.338], "birefringence": 0.03, "reflectance_below_the_gap": 0.158, "electronic_polarisability_Å3_per_formula_unit": 31.1, "electronic_permittivity_tensor": [[5.33, 0, 0], [0, 5.33, 0], [0, 0, 5.47]], "born_charges_e": [{"site": "Ag", "mean": 0.31, "tensor": [[0.25, 0.06, -0.03], [0.06, 0.31, 0.02], [0.02, -0.01, 0.37]]}, {"site": "V", "mean": 1.83, "tensor": [[1.73, 0, 0], [0, 1.73, 0], [0, 0, 2.03]]}, {"site": "Se", "mean": -0.67, "tensor": [[-1.25, 0.7, -0.43], [0.7, -0.45, 0.25], [-0.47, 0.27, -0.31]]}, {"site": "S", "mean": -0.75, "tensor": [[-0.02, 0, 0], [0, -0.02, 0], [0, 0, -2.22]]}]}, "ground_state": {"method": "r²SCAN+rVV10", "program": "dft", "energy_above_hull_meV_per_atom": 92, "magnetic_order": "none"}, "notes_on_the_results": {"notes": ["Where the gap without exact exchange is narrow or closed, as it is here, HSE06's electronic permittivity can be far off."]}, "run_times": {"this_property": ["HSE06 single point (8 atoms, 50 k-points): 25 s on 16 vCPUs (Intel Xeon).", "HSE06 DFPT permittivity and Born charges with their ground state (8 atoms, 50 k-points, further k-points of its own for the field's response): 92 s on 32 vCPUs (Intel Xeon).", "Together these used 56 vCPU-minutes."]}}